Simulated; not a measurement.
{"formula": "FeHfSbO6", "space_group": "P4_2nm", "property": "band gap", "method": {"name": "HSE06, without phonons or spin–orbit coupling, but for the values that name the coupling", "program": "dft", "known_error": "In our tests on 44 magnetic insulators of 3d metals, HSE06 missed the measured gap, mostly an edge of absorption, by 0.7 eV on average, and was usually too wide."}, "notes": ["Whether the gap is direct is judged in the zone of the magnetic cell, which is twice as large as the crystal's primitive cell and folds its bands.", "Excitations within a partly filled d shell can absorb light far below this gap.", "That is with the moments along c, and is only an estimate, since a magnet's band edges may be other states in the two methods.", "The remaining notes are on the crystal's structure and ground state.", "r²SCAN+U can choose the wrong magnetic order, or give one to a crystal that really has none."], "values": {"band_gap_eV": 3.42, "gap_type": "direct", "least_direct_gap_eV": 3.42, "band_gap_with_spin_orbit_eV": 3.42, "sizes_of_the_largest_moments_within_atomic_spheres_μB": {"Fe": 4.1}}, "structure": {"cell": {"a": 4.722, "c": 9.38}, "sites": [["Fe", "2a", 0, 0, 0], ["Hf", "2a", 0, 0, 0.3309], ["Sb", "2a", 0, 0, 0.6662], ["O", "4c", 0.1892, 0.1892, 0.8293], ["O", "4c", 0.1957, 0.1957, 0.5063], ["O", "4c", 0.2018, 0.2018, 0.1645]], "relaxed_in": "r²SCAN+U (U = 2.5 eV on Fe)", "starting_structure": "a guess, made by putting other elements into another crystal's structure, and relaxing or resizing it with learned potentials"}, "ground_state": {"method": "r²SCAN+U", "program": "dft", "energy_above_hull_meV_per_atom": 25, "band_gap_eV": 2.39, "band_gap_with_spin_orbit_eV": 2.39, "magnetic_order": "antiferromagnetic"}, "notes_on_the_results": {"notes": ["Spin–orbit coupling doesn't change the gap in r²SCAN+U on this structure, and so is taken not to change HSE06's."]}, "run_times": {"this_property": ["HSE06 single point with band energies (36 atoms, 45 k-points, bands at 7 k-points, spin-polarised): 2.9 min on 32 vCPUs (AMD EPYC)."]}}